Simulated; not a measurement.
{"formula": "Ni2MnGa", "space_group": "Fm-3m", "property": "magnetic moments under pressure", "method": {"name": "r²SCAN, from cells of slightly less and more volume with the shape and atoms relaxed, at 0 K", "program": "dft", "known_error": "In our tests of r²SCAN on three strongly magnetic metals, the net moment's fall with pressure was within 12% of the measured one in two of them, but three times too small in YFe₂, and in 29 crystals whose d ln m/d ln V was 1 or more, another meta-GGA found no magnetic order in half, and typically differed by a factor of two in the rest."}, "notes": ["The remaining notes are on the crystal's structure and ground state.", "A real form can lie above another if it is made at high pressure or temperature. DFT can also misrank two forms, as r²SCAN puts rutile above anatase, and hcp Co above bcc.", "r²SCAN can give a metal moments that are too large, or that the real one lacks, and can choose the wrong order."], "caution": "Some of these results are doubtful; see the notes after them.", "values": {"log_moment_slope_with_log_volume": 0.73, "hydrostatic_bulk_modulus_GPa": 163}, "measured": ["Measured: bulk modulus 146 GPa (L2_1).", "Measured: bulk modulus 133 GPa."], "structure": {"cell": {"a": 5.769}, "sites": [["Ni", "8c", 0.25, 0.25, 0.25], ["Mn", "4a", 0, 0, 0], ["Ga", "4b", 0.5, 0.5, 0.5]], "relaxed_in": "r²SCAN", "starting_structure": "a calculated one from the Materials Project"}, "ground_state": {"method": "r²SCAN", "program": "dft", "energy_above_hull_meV_per_atom": 11, "magnetic_order": "ferromagnetic"}, "notes_on_the_results": {"notes": ["With 2% less and more volume (steps of 0.02 in ln V), and the shape and atoms relaxed, in the same magnetic order, the pressure changes by +3.44 and −3.10 GPa, which is a bulk modulus of 163 GPa.", "The integral of the spin density's size, which is 1.30 μB per atom, changes by −1.39% when squeezed and by +1.54% when stretched, so d ln m/d ln V is 0.73. The net moment changes by −0.067 and +0.078 μB per formula unit.", "In this method a strain lowers the structure's energy, so it is mechanically unstable, and these results are for it with its symmetry kept.", "The remaining notes are on the crystal's structure and ground state.", "The crystal lies 11 meV per atom above another structure of this formula, one from the Materials Project in space group I4/mmm."]}, "run_times": {"this_property": ["r²SCAN relaxation in a fixed cell, 3 runs (4 atoms, 16×16×16 k-mesh, spin-polarised, 1 step): 6 to 7 s each on 16 vCPUs (AMD EPYC), summing to 19 s."]}}